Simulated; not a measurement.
{"formula": "Sr2RhO4", "space_group": "I4/mmm", "property": "optical response and colour of a metal", "method": {"name": "r²SCAN", "program": "dft", "known_error": "In our tests on 21 metals, its reflectance near 633 nm missed the measured one by 4 percentage points in the median, but by 19 to 28 in copper, TiN and AuAl₂, and in an earlier test by 38 in VN."}, "notes": ["The spectrum is that of independent particles, without local fields or spin–orbit coupling. The free electrons' damping isn't calculated, but taken as 0.1 eV. The transitions between bands are smeared by 0.1 eV, and their lifetimes, which would smooth peaks and dips, are left out.", "A reflectance is a flat surface's at normal incidence, and the colour is that of its mirror reflection in daylight. They and ε are means over polarisations. The film is free-standing and has that mean ε, and the sunlight is AM1.5G. The sphere is far smaller than the wavelength, and a value for a range is a mean over photon energy.", "These are the figures of the magnetic order that is given, and can change much with that order. The plasma energy and colour can be far off if the moments are false.", "The lowest plasmon is taken as the first energy at which ε₁ rises through zero with an ε₂ under 2, or under 5 if that zero is sharp. The strongest peak of energy loss can lie far higher.", "The remaining notes are on the crystal's structure and ground state.", "A real form can lie above another if it is made at high pressure or temperature. DFT can also misrank two forms, as r²SCAN puts rutile above anatase, and hcp Co above bcc.", "Without a U, r²SCAN can turn an insulating oxide or halide with moments into a metal.", "r²SCAN can give a metal moments that are too large, or that the real one lacks, and can choose the wrong order."], "caution": "The crystal's structure or ground state is in some doubt; see the notes after the results.", "structure": {"cell": {"a": 3.889, "c": 12.643}, "sites": [["Sr", "4e", 0, 0, 0.3545], ["Rh", "2a", 0, 0, 0], ["O", "4c", 0, 0.5, 0], ["O", "4e", 0, 0, 0.162]], "relaxed_in": "r²SCAN", "starting_structure": "a calculated one from the Materials Project"}, "values": {"unscreened_plasma_energy_of_free_electrons_eV": 2.77, "least_unscreened_plasma_energy_over_polarisations_eV": 0.16, "polarisation_of_plasmon_and_onset": "across c", "lowest_plasmon_eV": 1.3, "interband_onset_eV": null, "width_of_clear_window_above_plasmon_eV": 0.16, "reflectance_percent": {"450 nm": 18, "550 nm": 21, "633 nm": 18, "650 nm": 18}, "permittivity_at_633_nm": {"ε1": 4.6, "ε2": 2.4}, "interband_ε2": {"0.5 eV": 0.59, "0.75 eV": 0.18, "1 eV": 0.03, "1.25 eV": 0.18, "1.5 eV": 1.0, "2 eV": 2.4, "3 eV": 2.6, "5 eV": 4.8}, "colour_CIELAB": {"L*": 52, "a*": -4, "b*": 5, "C*": 6}, "sunlight_absorbed_by_an_opaque_piece_percent": 71, "daylight_through_a_10_nm_film_percent": 72, "width_of_hyperbolic_range_eV": 0.94, "absorption_of_a_small_sphere_in_water_um2_per_um3": {"400 to 700 nm": 13, "700 to 1350 nm": 15}, "mean_interband_ε2_from_800_to_2500_nm": 0.3}, "ground_state": {"method": "r²SCAN", "program": "dft", "energy_above_hull_meV_per_atom": 12, "magnetic_order": "ferromagnetic", "kind_of_order_is_decided_in_this_method": false}, "notes_on_the_results": {"notes": ["The free electrons' plasma energy is 2.77 eV (3.4 across c and 0.2 along c). The plasmon is given for light polarised across c, where the crystal conducts best. With the transitions between bands, the lowest plasmon lies at 1.30 eV, where that polarisation's ε₁ rises through zero and ε₂, with the free electrons' part, is 0.79. By axis, the lowest plasmons are: 1.30 eV across c and none under 8 eV (a zero at 6.53 eV is too damped) along c.", "Up to 8 eV, the mean ε₂ of the transitions between bands has local peaks of 3.3 at 2.2 eV and 6.3 at 5.8 eV. For light polarised across c, the ε₂ of the transitions between bands is already over 1 at 0.3 eV, the lowest energy that is looked at, so no onset is given. But it falls under 1 higher up. Counting only energies below 5 eV, it stays there longest from 0.42 eV, and that stretch ends at 1.46 eV. It stays under 1 from the plasmon up to 1.46 eV, which is a clear window of 0.16 eV.", "At 633 nm, depending on the polarisation, it reflects 16% across c and 21% along c, a contrast of 5 points.", "Between 0.5 and 5 eV, a small sphere of it in water absorbs with its most prominent peak at 1.09 eV, where its cross-section for each volume is 83 μm² per μm³ and ε is −3.5 + 0.94i for the polarisation that absorbs most. The sphere's plasmon needs ε₁ near −3.5 and a small ε₂.", "From 0.3 eV, the lowest energy that is looked at, to 1.24 eV the crystal is hyperbolic: ε₁ is negative for one polarisation and positive for another, and in both larger in size than ε₂. The loss matters least at 0.82 eV, where ε is −11 + 2.1i across c and 5.9 + 0.26i along c. Its upper end is set by the negative ε₁, and just beyond it ε is −0.73 + 0.77i across c.", "The remaining notes are on the crystal's structure and ground state.", "The crystal lies 12 meV per atom above another structure of this formula, one from the Materials Project in space group I4_1/acd.", "The magnetic order is undecided, since the lowest states are too close to rank with confidence.", "The ground state leaves out spin–orbit coupling, which is strong on Rh, and can change or remove the moments, and with them the order and any gap."]}, "run_times": {"this_property": ["r²SCAN single point with independent-particle optics (7 atoms, 972 k-points, 46 empty bands, spin-polarised): 27 min on 4 vCPUs (AMD EPYC)."]}}